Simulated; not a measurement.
{"material": "amorphous Bi₅₃Ti₂₉La₁₈ oxide", "family": "optical oxide films and glasses", "design": {"base": "Bi", "second": "La", "second_percent": 18, "third": "Ti", "third_percent": 29, "fourth": null, "fourth_percent": 0}, "nominal_atomic_percent": {"Bi": 20.04, "La": 6.81, "O": 62.19, "Ti": 10.96}, "method": "One cell of this glass, which learned potentials quenched from the melt and DFT then relaxed. One cell's values scatter about the glass's. Springs kept the hot anions from pairing. So fast a quench leaves more disorder than a real glass has, and the composition may really crystallise or unmix. VASP then calculated the cells in r²SCAN+rVV10 at one k-point, without spin. A cell counts as relaxed if no force is over 0.15 eV/Å. A learned potential proposes how the ions follow a strain or a field, and directions in which it slides are pinned. That can leave one cell's modulus a fifth too high. The moduli are Voigt's averages, an upper bound. Neighbours are counted within 1.32 times the cation's usual distance to its three nearest anions, and their means are over the cations. The mean bond length averages each kind of bond's median. The formation energy is from the elements' crystals and molecules, whose runs had their own cutoff and k-meshes, with no correction. ε∞ and the Born charges are plain r²SCAN's. ε∞ and the Born charges are from our DFT code, by perturbation theory on a 3×3×3 mesh, and the ions' part of κ from its r²SCAN+rVV10 forces at one k-point. For the charges and the ions' part, our DFT code first relaxed each cell's atoms and volume again, in r²SCAN+rVV10. ε∞, the other values and any relaxed structure shown are of the cells as VASP had relaxed them. The spectrum is VASP's r²SCAN+U, with a U of 3 eV on La's 4f shell, in Dudarev's form. It is of independent electrons on a 2×2×2 mesh, with the empty bands raised by HSE06's shift from r²SCAN+U's levels. Tauc's line is fitted where α is 30,000 to 200,000 per cm, and no gap is given where it ends well below the cells' lowest transitions. The index is at 633 nm, from our DFT code's ε∞, with that spectrum's dispersion.", "check_against_measurements": {"summary": "Against measurements on dense films and bulk glasses of oxides and oxynitrides, this method's mean error, and its root-mean-square error in a change, were: density 1% low and 5% (45 cases); Young's modulus 18% low and 21% (29 cases); index 1% high and 3% (34 cases); dielectric constant κ 3% low and 37% (76 cases); Tauc gap 13% low and 23% (31 cases, and 1 with no value). Over amorphous materials of all sorts, they were 1% high and 2% for 50 bond lengths, and 1% high and 13% for 53 coordination numbers. No formation energy or thermal conductivity was compared. Those cases had ε∞, the Born charges and the forces from VASP, so the index and κ with our DFT code's haven't been compared with measurements. Those cases had no U on La, so the Tauc gap and the index with it haven't been compared with measurements.", "properties": {"density": {"bar": "met", "least_change_taken_as_resolved": "12%"}, "Young's modulus": {"bar": "missed, with an error in a change of 21% (23% among films), against a bar of 11% and 64% for predicting no change", "least_change_taken_as_resolved": "26%"}, "refractive index": {"bar": "missed, with an error in a change of 4.1% among films, against a bar of 3.5% and 19% for predicting no change", "least_change_taken_as_resolved": "7%"}, "dielectric constant κ": {"bar": "missed, with an error in a change of 37% (45% among films), against a bar of 15% and 90% for predicting no change", "least_change_taken_as_resolved": "57%"}, "Tauc gap": {"bar": "missed, with an error in a change of 23%, against a bar of 9% and 39% for predicting no change", "least_change_taken_as_resolved": "26%"}, "mean bond length": {"bar": "missed, with an error in a change of 2.7% among films, against a bar of 2% and 22% for predicting no change", "least_change_taken_as_resolved": "4%"}, "mean coordination number": {"bar": "missed, with an error in a change of 13% (15% among films), against a bar of 10% and 69% for predicting no change", "least_change_taken_as_resolved": "17%"}}}, "atoms_in_the_cell": {"Bi": 20, "La": 6, "O": 61, "Ti": 11}, "density_g_per_cm3": 7.1, "youngs_modulus_gpa": 63.017, "mean_coordination": 5.568, "mean_bond_length_angstrom": 2.244, "formation_energy_ev_per_atom": -2.386, "static_dielectric_constant": 28.997, "refractive_index": 2.329, "tauc_gap_ev": 3.592, "bulk_modulus_gpa": 48.654, "shear_modulus_gpa": 24.537, "electronic_dielectric_constant": 5.096, "hse06_gap_between_levels_at_gamma_ev": 3.577, "failures": [], "structure_from_the_learned_potential": {"cubic_cell_side_angstrom": 11.54, "positions_angstrom": {"Bi": [[11.219, 2.788, 6.289], [5.372, 6.246, 7.277], [11.231, 0.991, 10.1], [9.48, 4.794, 0.488], [1.179, 10.644, 1.721], [7.868, 10.589, 3.063], [7.785, 3.585, 8.591], [1.597, 10.503, 5.888], [1.004, 7.099, 1.433], [1.514, 6.074, 5.464], [10.797, 8.799, 3.94], [7.215, 3.327, 5.032], [10.237, 1.886, 2.549], [3.25, 3.17, 7.425], [5.908, 9.978, 10.636], [1.593, 3.634, 0.856], [2.245, 2.039, 3.993], [8.203, 11.403, 8.25], [1.73, 5.441, 9.31], [2.485, 9.062, 10.199]], "La": [[7.17, 6.976, 2.57], [9.23, 6.173, 6.717], [4.618, 10.209, 6.922], [5.079, 4.37, 11.181], [9.5, 9.321, 11.443], [3.632, 8.221, 3.623]], "O": [[10.77, 5.79, 4.862], [5.907, 5.962, 9.348], [7.829, 9.077, 1.579], [4.774, 3.054, 9.036], [9.15, 3.739, 7.037], [6.154, 10.872, 8.694], [8.132, 5.259, 4.525], [8.063, 3.188, 2.705], [4.355, 9.127, 9.257], [6.723, 10.248, 5.949], [10.004, 2.242, 0.229], [6.926, 1.63, 7.897], [5.282, 9.973, 3.063], [4.836, 6.313, 2.363], [3.089, 0.236, 2.263], [10.875, 11.229, 0.107], [10.021, 10.663, 3.242], [11.327, 5.856, 8.097], [2.385, 8.696, 1.435], [0.914, 1.781, 2.33], [7.286, 7.522, 7.025], [3.436, 5.892, 4.593], [3.965, 0.773, 7.755], [6.222, 1.327, 3.645], [2.499, 10.983, 11.254], [3.038, 8.811, 5.812], [6.613, 4.557, 6.977], [9.358, 6.096, 2.262], [0.684, 1.181, 5.202], [5.325, 0.787, 1.431], [8.69, 5.739, 9.084], [7.347, 8.497, 10.087], [1.389, 3.874, 5.485], [5.377, 3.601, 1.873], [5.8, 7.728, 4.658], [8.459, 8.363, 4.332], [9.267, 7.0, 11.113], [11.35, 9.357, 6.381], [3.187, 2.394, 0.183], [4.868, 0.594, 10.492], [3.791, 0.082, 4.858], [11.535, 8.165, 10.044], [11.13, 8.627, 1.677], [10.124, 3.101, 4.524], [9.831, 8.025, 8.248], [3.309, 5.287, 7.666], [9.225, 1.56, 9.429], [1.648, 3.381, 8.784], [1.23, 9.917, 3.882], [6.928, 5.927, 0.238], [2.658, 4.064, 2.627], [5.325, 4.052, 4.511], [10.758, 4.022, 2.156], [1.558, 9.693, 8.427], [2.87, 5.097, 11.266], [10.525, 10.746, 8.945], [7.968, 11.162, 10.502], [1.292, 7.064, 3.508], [7.077, 2.546, 11.448], [8.101, 0.67, 1.508], [11.271, 5.31, 10.789]], "Ti": [[7.109, 8.548, 5.532], [3.75, 0.741, 0.445], [10.469, 6.666, 9.59], [8.385, 1.324, 11.349], [7.451, 6.704, 10.204], [4.763, 0.089, 3.284], [6.584, 2.247, 2.003], [9.779, 4.888, 3.676], [5.263, 1.25, 8.844], [11.242, 9.229, 8.273], [4.279, 4.854, 3.26]]}}, "structure_relaxed_by_dft": {"cubic_cell_side_angstrom": 11.508, "positions_angstrom": {"Bi": [[11.167, 2.707, 6.274], [5.328, 6.273, 7.275], [11.2, 1.0, 10.056], [9.473, 4.756, 0.463], [1.138, 10.626, 1.7], [7.909, 10.556, 3.071], [7.737, 3.568, 8.569], [1.582, 10.537, 5.886], [1.017, 7.029, 1.44], [1.471, 6.062, 5.524], [10.824, 8.743, 3.939], [7.128, 3.315, 5.058], [10.221, 1.839, 2.535], [3.23, 3.179, 7.34], [5.892, 9.972, 10.624], [1.538, 3.599, 0.813], [2.286, 1.961, 3.876], [8.163, 11.381, 8.171], [1.698, 5.426, 9.29], [2.457, 9.043, 10.203]], "La": [[7.15, 6.944, 2.58], [9.162, 6.114, 6.67], [4.581, 10.173, 6.938], [5.032, 4.379, 11.197], [9.484, 9.28, 11.4], [3.596, 8.208, 3.634]], "O": [[10.713, 5.764, 4.833], [5.867, 5.949, 9.357], [7.834, 9.05, 1.571], [4.79, 3.083, 8.999], [9.109, 3.694, 6.979], [6.128, 10.871, 8.678], [8.072, 5.24, 4.477], [8.103, 3.189, 2.654], [4.344, 9.089, 9.241], [6.711, 10.247, 5.985], [10.007, 2.189, 0.192], [6.869, 1.646, 7.795], [5.301, 9.941, 3.089], [4.818, 6.278, 2.384], [3.109, 0.301, 2.311], [10.937, 11.15, 0.105], [10.075, 10.65, 3.199], [11.263, 5.781, 8.041], [2.411, 8.629, 1.386], [0.93, 1.718, 2.193], [7.272, 7.523, 7.03], [3.386, 5.9, 4.592], [3.915, 0.783, 7.748], [6.263, 1.34, 3.656], [2.521, 10.98, 11.271], [3.032, 8.812, 5.842], [6.607, 4.591, 6.941], [9.338, 6.062, 2.243], [0.662, 1.148, 5.045], [5.365, 0.756, 1.447], [8.645, 5.702, 9.056], [7.335, 8.472, 10.066], [1.36, 3.872, 5.609], [5.394, 3.596, 1.926], [5.755, 7.709, 4.703], [8.423, 8.36, 4.323], [9.271, 6.95, 11.063], [11.287, 9.364, 6.35], [3.256, 2.433, 0.219], [4.883, 0.622, 10.476], [3.774, 0.095, 4.851], [0.011, 8.132, 9.976], [11.13, 8.614, 1.659], [10.082, 3.074, 4.502], [9.806, 7.974, 8.205], [3.272, 5.31, 7.58], [9.162, 1.578, 9.375], [1.658, 3.348, 8.777], [1.27, 9.862, 3.889], [6.925, 5.908, 0.269], [2.599, 4.085, 2.603], [5.164, 3.951, 4.589], [10.78, 4.006, 2.128], [1.533, 9.73, 8.411], [2.82, 5.137, 11.255], [10.444, 10.711, 8.927], [7.946, 11.129, 10.462], [1.256, 7.072, 3.535], [7.056, 2.552, 11.434], [8.122, 0.666, 1.494], [11.281, 5.266, 10.721]], "Ti": [[7.085, 8.544, 5.541], [3.778, 0.764, 0.471], [10.424, 6.652, 9.507], [8.352, 1.314, 11.29], [7.42, 6.679, 10.193], [4.805, 0.099, 3.307], [6.611, 2.251, 1.993], [9.737, 4.838, 3.644], [5.23, 1.281, 8.81], [11.213, 9.219, 8.238], [4.215, 4.833, 3.287]]}}, "run_times": ["r²SCAN response to a field in our DFT code, 8 runs (98 to 103 atoms): 34 to 49 s each on one H100.", "r²SCAN+rVV10 relaxation in our DFT code, 4 runs (98 to 103 atoms): 140 to 344 s each on 8 vCPUs (AMD EPYC, Intel Xeon).", "r²SCAN+rVV10 force constants in our DFT code, along moves proposed by the learned potential PET-MAD-S 1.6, 4 runs (98 to 103 atoms): 200 to 733 s each on 8 vCPUs (AMD EPYC, Intel Xeon)."]}